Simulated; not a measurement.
{"property": "XPS core-level shifts at a defect", "host": "rhombohedral LaAlO₃", "formula": "LaAlO3", "space_group": "R-3c", "defect": "Si on a site of Al next to a vacancy of Al", "symbol": "Si_Al–v_Al(-2)", "charge": -2, "series": ["Core-level shifts of Si in rhombohedral LaAlO₃", "Core-level shifts of the host's atoms around a guest on a site of Al next to a vacancy of Al in rhombohedral LaAlO₃"], "method": "Every value is calculated by DFT, and not measured, in the plane-wave PAW program VASP 6.6.1. The cell has 160 sites, on a lattice from r²SCAN in our DFT code, with one mean-value k-point, a cutoff of 410 eV and the PAW files Al_GW, La, O and Si_GW. The start is the lowest state of this charge in an earlier search of many sites, shapes and spins, in r²SCAN and HSE06. Its relaxation is in the meta-GGA r²SCAN, as a closed shell. That state's bonds, charges and core levels are used to choose at most three atoms, within 5.5 Å of the defect. On that structure, r²SCAN, the screened hybrid HSE06 and the GGA PBEsol give each one's binding energy as the difference of two total energies (ΔSCF), without and with a whole core hole. Its electron leaves the cell, the valence electrons relax, and the atoms and the other core electrons are held. The hole has no spin, and there is no spin–orbit coupling. Such an energy holds a constant of the PAW file, so only its shift is given, from a reference in the same supercell. Our own code aligns each cell with the perfect one by its far atoms' core levels, and takes out the potential of a charged defect's images, as Kumagai and Oba's point charges (Phys. Rev. B 89, 195205) in the crystal's calculated static permittivity. Bader charges are from critic2, with the smooth valence density summed in the whole density's basins, so they can differ from all-electron ones. The warm-ups start from neutral atoms' density, which in a charged cell draws a harmless warning from VASP's mixer (BRMIX).", "definitions": "A positive shift is to a higher binding energy. It's that between two peaks of one sample, with one Fermi level, in the limit of few defects. A defect that moves the Fermi level also moves all the peaks together, which isn't counted. A charged defect's own potential is counted, with no screening by free carriers or by a nearby defect of the other sign. The initial-state part is from the Kohn–Sham core level in the ground state, and the screening part is the rest, which is negative where the electrons screen the hole better than at the reference. The final state is the one that an SCF with a closed shell reached, and there are no satellites, widths or intensities. Few atoms lie beside a dilute defect, so a shift doesn't show that its peak could be seen. A small v is a vacancy.", "lab_check": "This method missed its lab check, whose mark was a mean miss of 25%. On 36 shifts of a host's atom with one or two known bonds changed, r²SCAN's mean miss was 0.63 eV, or 56% of the measured shifts' mean size (59% in HSE06 and 52% in PBEsol). Of the 34 that were measured at 0.3 eV or more, it gave 33 the right sign and 1 almost no shift, but it gave the smaller shift of Si–H in silicon the wrong sign. All are lines of O, C, Si, Ge or As, so no metal's line was checked, and none was measured at a lone defect in a bulk crystal. They are of the same bond at a surface, at an interface or in a film, where its strain, screening and charge differ. Our shift was too large in 13 of the 14 where our defect was charged (mostly O–H), and too small in 15 of the 22 where it was neutral. On 6 shifts between two forms of a guest, mostly in heavily doped or implanted samples, r²SCAN's mean miss was 2.55 eV (89%), with every sign right. Most of that miss is from two shifts in SiO₂ between forms of opposite charge, which it made about 2.5 times too large.", "known_error": "In our tests in r²SCAN, a cell about twice as large moved 35 shifts at 16 charged defects by a mean 0.02 eV (1.5% of their mean size) and at most 0.08, and 12 shifts at 6 neutral ones by a mean 0.04 eV (6%) and at most 0.15, at a deep defect in silicon. A cutoff of 600 eV with harder PAW files for the light elements moved 20 shifts by a mean 0.01 eV (0.7%). Like atoms' core levels in the perfect cells differ by up to 0.04 eV, and mostly by under 0.01, so a shift of under 0.1 eV means little. Searching 61 defects again, with three times the random moves, found a lower state at 7 of their 183 stable charges (4%).", "notes": ["In our tests on a few gas molecules, the frozen core of this PAW file for Si made Si 2p shifts about 10% larger than all-electron ΔSCF's in PySCF with bonds to F or Cl, and about 20% with bonds to O."], "lines": [{"line": "Si 2p", "atom": "Si1", "which": "the defect's own Si", "neighbours_in_r²SCAN": "6 O at 1.71 to 1.84 Å", "Bader_charge_in_r²SCAN_e": 3.21, "against": "the line of Si_Al(+1) in the same crystal", "shift_eV": {"r²SCAN": -0.54, "HSE06": -0.55, "PBEsol": -0.53}, "agreement_between_methods": "The three methods agree on the sign. They span 0.02 eV, or 4% of their mean size.", "parts_in_r²SCAN_eV": {"initial_state": -0.55, "screening": 0.01}, "alignment_and_images_included_in_r²SCAN_eV": -0.41, "reference_sites_in_r²SCAN": [{"neighbours": "6 O at 1.81 Å", "Bader_charge_e": 3.22}]}, {"line": "O 1s", "atom": "O2", "which": "the O whose bonds the defect changes most, or one of several such, which is on or near a site of its own, 1.7 Å from the nearest part of the defect", "neighbours_in_r²SCAN": "1 Si at 1.71 Å and 4 La at 2.46 to 2.72 Å", "Bader_charge_in_r²SCAN_e": -1.48, "against": "the line of O in the perfect crystal", "shift_eV": {"r²SCAN": -0.42, "HSE06": -0.41, "PBEsol": -0.39}, "agreement_between_methods": "The three methods agree on the sign. They span 0.03 eV, or 7% of their mean size.", "parts_in_r²SCAN_eV": {"initial_state": -0.39, "screening": -0.03}, "alignment_and_images_included_in_r²SCAN_eV": -0.29, "reference_sites_in_r²SCAN": [{"neighbours": "2 Al at 1.90 Å and 4 La at 2.52 to 2.85 Å", "Bader_charge_e": -1.55}]}, {"line": "O 1s", "atom": "O12", "which": "of the O at and around the defect, the one with the largest initial-state shift, which is on or near a site of its own, 2.0 Å from the nearest part of the defect", "neighbours_in_r²SCAN": "1 Al at 1.81 Å and 4 La at 2.40 to 2.71 Å", "Bader_charge_in_r²SCAN_e": -1.45, "against": "the line of O in the perfect crystal", "shift_eV": {"r²SCAN": -1.07, "HSE06": -1.08, "PBEsol": -1.01}, "agreement_between_methods": "The three methods agree on the sign. They span 0.07 eV, or 7% of their mean size.", "parts_in_r²SCAN_eV": {"initial_state": -0.9, "screening": -0.17}, "alignment_and_images_included_in_r²SCAN_eV": -0.27, "reference_sites_in_r²SCAN": [{"neighbours": "2 Al at 1.90 Å and 4 La at 2.52 to 2.85 Å", "Bader_charge_e": -1.55}]}], "structure_in_r²SCAN": {"shape": "One Si lies on a 6-fold site of Al, with 6 O at 1.71 to 1.84 Å. A 6-fold site of Al is empty, 3.85 Å from the Si.", "largest_force_eV_per_Å": 0.02, "triplet_above_the_closed_shell_at_this_structure_and_k_point_eV": 4.59, "nearest_and_most_shifted_atoms": {"columns": "atom, x, y and z (Å from the defect's middle), Bader charge (e), and initial-state shift (eV; Al 2p, La 3d, O 1s and Si 2p) from its own site in the perfect crystal, or for one of the defect's own atoms from its reference", "rows": ["Si1 1.363 0.784 -1.108 +3.21 -0.55", "O2 0.091 0.207 -0.118 -1.48 -0.39", "O3 2.696 1.368 -2.133 -1.57 +0.30", "O4 1.526 2.278 -0.056 -1.57 +0.17", "O5 0.150 1.667 -2.166 -1.57 +0.17", "O6 2.576 -0.107 -0.057 -1.57 +0.15", "O7 1.198 -0.710 -2.162 -1.57 +0.15", "O8 -2.873 -0.085 -0.075 -1.45 -0.89", "O9 -1.515 0.900 2.253 -1.45 -0.89", "O10 -1.203 -2.456 -0.055 -1.45 -0.90", "O11 0.166 -1.468 2.279 -1.45 -0.90", "O12 -2.737 -1.753 2.279 -1.45 -0.90", "La13 -1.366 -0.786 4.175 +2.14 -0.24", "La14 -1.381 -0.795 -1.991 +2.15 -0.20", "La15 -3.905 -2.246 0.082 +2.14 -0.27", "La16 -3.905 0.687 2.137 +2.14 -0.25", "Al17 -1.363 -3.924 -1.104 +2.51 -0.44", "Al18 -4.079 0.788 -1.107 +2.51 -0.45", "Al19 -4.087 -2.354 3.323 +2.51 -0.45"]}, "references": {"Si_Al(+1)": "One Si lies on a 6-fold site of Al, with 6 O at 1.81 Å."}, "primitive_cell_Å": ["-2.6844 1.5498 4.3704", "-2.6844 -1.5498 -4.3704", "0.0000 -3.0997 4.3704"], "supercell_matrix": [[-1, 1, -1], [-1, 1, 3], [3, 1, -1]], "nearest_image_Å": 13.1}, "run_times": ["r²SCAN relaxation in VASP, with core levels and a triplet's single point, 2 runs (159 to 160 atoms): 1,784 to 2,104 s each on 16 vCPUs (AMD EPYC).", "r²SCAN relaxation of the perfect cell in VASP, with core levels (160 atoms): 335 s on 16 vCPUs (Intel Xeon).", "r²SCAN single point in VASP, and its Bader charges in critic2, 3 runs (159 to 160 atoms): 338 to 611 s each on 16 vCPUs (AMD EPYC, Intel Xeon).", "r²SCAN single points without a core hole and with each, in VASP, from a semilocal warm-up, 3 runs (159 to 160 atoms): 681 to 3,069 s each on 16 vCPUs (AMD EPYC, Intel Xeon).", "HSE06 single point without a core hole, in VASP, from a semilocal warm-up, 3 runs (159 to 160 atoms): 1,939 to 2,598 s each on 16 vCPUs (AMD EPYC).", "HSE06 single point with a core hole, in VASP, from a semilocal warm-up, 5 runs (159 to 160 atoms): 1,308 to 3,202 s each on 16 vCPUs (AMD EPYC, Intel Xeon).", "PBEsol single points without a core hole and with each, in VASP, from a semilocal warm-up, 3 runs (159 to 160 atoms): 439 to 796 s each on 16 vCPUs (AMD EPYC, Intel Xeon).", "PBEsol single point without a core hole, in VASP, from a semilocal warm-up (160 atoms): 353 s on 16 vCPUs (AMD EPYC)."]}